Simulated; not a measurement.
{"formula": "RhGaAl2", "space_group": "Cmcm", "property": "orbital make-up of the electronic states", "method": {"name": "r²SCAN, with Löwdin's projections of the states", "program": "our DFT code", "known_error": "In our tests on 61 crystals, our DFT code and VASP agreed within 0.05 eV on a centre and 1 point on a share nine times in ten, but another choice of orbitals often changes a share by 10 to 60% of itself, and typically moves a centre by 0.1 eV, or by 0.3 for an early metal's d and 0.7 for a metal's p."}, "notes": ["Our DFT code projects the states on free atoms' orbitals, made orthogonal by Löwdin's method, and our own script averages over energy, so counts and shares are approximate.", "A shell's centre is the mean energy of the middle 80% of its filled states, over all its element's atoms, and its marks are the means around their 10% and 90% points. Its count includes its share of the bonds, so a formally empty shell has one too.", "Energies are from the Fermi level, and states are counted down to −12 eV, or −17 for Ga 4s, Ga 4p and Al 3p. A shell may have gaps between its marks, so its centre is a mean and needn't be a level. Weight in a distant band can pull a mark far out, and the centre too.", "Densities of states are of both spins, and are converged to about 5%, except beside narrow peaks and in dips. Those at the Fermi level are averaged over about 0.1 eV, so beside a steep edge they take in its tail.", "The rest of the states lies in shells that aren't named, such as most elements' outer s, or in no orbital, as between the atoms. Most metals' empty p shells aren't projected on, so their neighbours' counts and shares take in part of that weight."], "values": {"filled_shells": {"Rh 4d": {"electrons_per_atom": 8.5, "centre_eV": -3.28, "lower_mark_eV": -5.3, "upper_mark_eV": -1.5}, "Ga 4s": {"electrons_per_atom": 1.1, "centre_eV": -6.43, "lower_mark_eV": -10.0, "upper_mark_eV": -1.4}, "Ga 4p": {"electrons_per_atom": 2.0, "centre_eV": -4.35, "lower_mark_eV": -8.5, "upper_mark_eV": -1.3}, "Al 3p": {"electrons_per_atom": 2.1, "centre_eV": -4.16, "lower_mark_eV": -8.7, "upper_mark_eV": -0.8}}, "states_at_the_fermi_level_per_eV_per_atom": 0.28, "mean_states_per_eV_per_atom_in_ranges_from_the_fermi_level": {"−1.5 to 0 eV": 0.34, "−0.3 to 0 eV": 0.33, "0 to 0.3 eV": 0.23, "0 to 1.5 eV": 0.23}, "shares_at_the_fermi_level_percent": {"Al 3p": 36, "Rh 4d": 30, "Ga 4p": 14, "Ga 4s": 9, "the rest": 10}, "states_at_the_fermi_level_per_eV_per_atom_of_its_element": {"Rh 4d": 0.33, "Ga 4s": 0.1, "Ga 4p": 0.15, "Al 3p": 0.2}}, "structure": {"cell": {"a": 3.103, "b": 9.423, "c": 8.268}, "sites": [["Rh", "4c", 0, 0.2406, 0.25], ["Ga", "4c", 0, 0.9621, 0.25], ["Al", "8f", 0, 0.3638, 0.5372]], "relaxed_in": "r²SCAN", "starting_structure": "a calculated one from the Alexandria database"}, "ground_state": {"method": "r²SCAN", "program": "our DFT code", "energy_above_hull_meV_per_atom": 81, "magnetic_order": "none"}, "notes_on_the_results": {"notes": ["Within 1.5 eV of the Fermi level the density of states, per eV and atom and averaged over about 0.1 eV, is highest (0.52) at −0.70 eV. It stays above half of that from −1.13 to +0.03 eV. Within 1.5 eV of the Fermi level it is lowest (0.16) at +0.50 eV."]}, "run_times": {"this_property": ["Our DFT code, r²SCAN single point with density of states (8 atoms, 720 k-points, 3,872-point k-mesh for the density of states): 23 s on 16 vCPUs (AMD EPYC)."]}}